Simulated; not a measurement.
{"formula": "Ti3V3Ge5", "space_group": "C2/m", "property": "Bader charges", "method": {"name": "r²SCAN, with Bader's analysis of the density", "program": "our DFT code", "known_error": "In our tests on over 100 crystals, our DFT code's and VASP's mean charges of an element differed by 0.01 e in the median, and by about 0.3 e at most, in perchlorates, where our DFT code's match a calculation with all the electrons."}, "notes": ["Sites are numbered by element in the order of the structure's list, and are given only where an element's atoms differ by 0.05 e or more.", "A Bader charge is not an oxidation state: in a salt it's usually smaller, and in an alloy it also counts how the atoms share the space.", "Our own script averages the atoms' charges, and gives any maximum of the density on a bond between two like atoms of a non-metal or metalloid to those atoms.", "Electrons between the atoms, as in an electride, count as an atom's unless the density has a maximum there."], "caution": "The crystal's structure or ground state is in some doubt; see the notes after the results.", "structure": {"cell": {"a": 18.237, "b": 5.054, "c": 7.783, "beta": 115.07}, "sites": [["Ti", "4i", 0.0654, 0, 0.8071], ["Ti", "4i", 0.1434, 0, 0.2523], ["Ti", "4i", 0.3572, 0, 0.9679], ["V", "4i", 0.4354, 0, 0.6782], ["V", "8j", 0.1909, 0.2488, 0.6915], ["Ge", "4g", 0, 0.253, 0], ["Ge", "4i", 0.0686, 0, 0.4713], ["Ge", "4i", 0.2145, 0, 0.012], ["Ge", "4i", 0.2876, 0, 0.5848], ["Ge", "4i", 0.433, 0, 0.3409]], "relaxed_in": "r²SCAN", "starting_structure": "a calculated one from the Materials Project"}, "values": {"mean_charges_e": {"Ti": 1.24, "V": 0.79, "Ge": -1.22}, "charges_of_unlike_sites_e": {"V1": 0.86, "V2": 0.76, "Ge1": -1.23, "Ge2": -1.05, "Ge3": -1.42, "Ge4": -1.36, "Ge5": -1.03}, "mean_basin_volumes_Å3": {"Ti": 10.9, "V": 11.0, "Ge": 19.3}}, "ground_state": {"method": "r²SCAN", "program": "our DFT code", "energy_above_hull_meV_per_atom": 0, "magnetic_order": "antiferromagnetic"}, "notes_on_the_results": {"notes": ["The remaining notes are on the crystal's structure and ground state.", "Only some starts reach its moments, and DFT often gives such a metal moments that the real one lacks, so this one's may not be real."]}, "run_times": {"this_property": ["Our DFT code, r²SCAN single point with Bader charges (44 atoms, 200 k-points, spin-polarised): 26 min on 32 vCPUs (Intel Xeon)."]}}